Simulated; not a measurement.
{"formula": "Mg2CdZnSe4", "space_group": "I-42m", "property": "lattice thermal conductivity", "of": {"temperature_K": 600}, "method": {"name": "the phonons' Boltzmann equation with three-phonon, four-phonon and isotope scattering, and wave-like tunnelling between branches, on forces from r²SCAN+rVV10", "program": "The DFT code, phono3py 4.13 and FourPhonon 1.3, with our own scripts for the force constants", "known_error": "In our tests near 300 K, some in PBEsol, crystals that were too anharmonic for this method or had imaginary modes came out at 0.3 to 4 times the measured value."}, "notes": ["Mg and Cd are ordered here on sites with like surroundings, over which a real sample may mix them at random. The conductivity is the ordered model's. Scattering by disorder is left out, so the disordered alloy's may be several times lower, above all where it mixes unlike masses.", "Wavevectors q are in the reciprocal axes of the conventional cell.", "The remaining notes are on the crystal's structure and ground state.", "The gap in r²SCAN+rVV10 is typically 20 to 30% too narrow, by our tests."], "caution": "Some of these results are doubtful; see the notes after them.", "values": {"conductivity_W_per_m_K": null}, "structure": {"cell": {"a": 5.918, "c": 11.706}, "sites": [["Mg", "4d", 0, 0.5, 0.25], ["Cd", "2a", 0, 0, 0], ["Zn", "2b", 0, 0, 0.5], ["Se", "8i", 0.2359, 0.2359, 0.3755]], "relaxed_in": "r²SCAN+rVV10", "starting_structure": "a calculated one from the Alexandria database"}, "ground_state": {"method": "r²SCAN+rVV10", "program": "dft", "energy_above_hull_meV_per_atom": 20, "magnetic_order": "none"}, "notes_on_the_results": {"notes": ["The conductivity isn't settled, since in displacements as large as thermal motion's at 600 K the cubic forces are 31.2% of the harmonic ones, and we trust force constants of the lattice at rest only up to 30%. Its phonons' widths are on average 2.6% of their frequencies. The fitted force constants give no imaginary phonon.", "The solution itself came to 3.17 W/(m K), as a mean over directions. That and the figures below may be far off, and count as no values. In our tests, crystals that were too anharmonic mostly came out at 0.4 to 0.9 times their measured conductivities, but CuI at 4 times. The force constants were fitted to the forces in 140 randomly displaced supercells, with Born charges found by perturbation theory with r²SCAN.", "By direction, the solution came to 3.35 W/(m K) in the plane of a and b, and 2.80 along c.", "The heat capacity is 1.59 MJ/(m³ K). In displacements as large as classical thermal motion's, the cubic forces are 31% of the harmonic ones. The strongest bonds set that figure, which says little of a loosely held atom. Over all the modes, most of which carry little heat, the phonons' widths are on average 2.6% of their frequencies, and would be 1.2% without four-phonon scattering. Four-phonon collisions make 27% of the scattering of those that carry the heat.", "Half of the heat is carried by phonons below 33 cm⁻¹, and nine tenths below 101, in a spectrum that reaches 333 and whose widest gap runs from 225 to 275. Half is carried by free paths of over 52 nm, in modes that hold 0.80% of the heat capacity. Half is carried by phonons that are faster than 2.1 km/s, and half by those that live longer than 23 ps. These medians follow whichever modes still carry the heat, so more scattering can raise them.", "By frequency, in steps of 20 cm⁻¹ from zero, the shares of the heat are 18, 44, 15, 7, 6, 3 and 3%, with 4% above 140. By branch, counted from the lowest at each wavevector, the first 6 carry 27, 29, 20, 1, 2 and 2%, and the other 18 together 19%.", "These are the 8 modes with the largest shares of the heat on this mesh of 1,210 wavevectors, each with its number of equivalent wavevectors, its frequency, speed and lifetime, and their joint share: branch 2 at q = (1/11, 0, 0), ×4, 12 cm⁻¹, 2.4 km/s, 210 ps, 4.6%; branch 3 at q = (1/11, 0, 1/5), ×8, 33 cm⁻¹, 4.0 km/s, 37 ps, 4.2%; branch 1 at q = (1/11, 0, 0), ×4, 11 cm⁻¹, 2.2 km/s, 220 ps, 4.1%; branch 3 at q = (1/11, 0, 0), ×4, 20 cm⁻¹, 3.9 km/s, 66 ps, 3.9%; branch 3 at q = (1/11, 1/11, 0), ×4, 31 cm⁻¹, 4.1 km/s, 40 ps, 2.2%; branch 2 at q = (1/11, 0, 1/5), ×8, 20 cm⁻¹, 2.5 km/s, 49 ps, 2.2%; branch 3 at q = (1/11, 1/11, 1/5), ×8, 42 cm⁻¹, 4.0 km/s, 20 ps, 2.0%; branch 2 at q = (0, 0, 1/5), ×2, 13 cm⁻¹, 2.3 km/s, 160 ps, 1.9%. The modes nearest Γ also stand for the longer waves that the mesh misses, so their shares, and those of the lowest frequencies, depend on the mesh. The four-phonon rates are sampled at random, so the lifetime and share of a mode that is scattered mostly that way can be far off.", "It would be 42% higher without four-phonon scattering, 1% higher with one isotope of each element, and 1% lower by relaxation times, which treat every collision as resisting the flow. Tunnelling between modes gives 4% of it, or 0.14 W/(m K), which is left out of the shares of the heat above. Our own correction for the longest sound waves, which phono3py's mesh samples poorly, gives 13% of the conductivity. In grains of 100 nm, whose walls scatter every phonon, it is 1.98 W/(m K), or 62% as much. Of the heat in those grains, tunnelling aside, half is carried below 43 cm⁻¹ and nine tenths below 123, and the lowest three branches carry 63%. With the bulk crystal's tunnelling, the conductivity within such a grain is 2.13 W/(m K) along a, 2.13 along b and 1.68 along c. Tunnelling isn't calculated again for the mean values without four-phonon scattering, with one isotope of each element and in grains, but is held at 0.14 W/(m K).", "By the fitted force constants, the lowest optical mode at Γ is 63 cm⁻¹, with 46% of its kinetic energy on Cd, 27% on Zn and 27% on Se; and the lowest mode of the waves that double the cell, at q = (1/2, 1/2, 0), is 40 cm⁻¹, moving the atoms mostly perpendicular to c, with 44% of its kinetic energy on Cd, 40% on Se and 16% on Zn.", "A separate calculation of its harmonic spectrum, by frozen waves, found no imaginary mode at its own wavevectors."]}, "run_times": {"this_property": ["Drawing of randomly displaced supercells: 1 s on 4 vCPUs (AMD EPYC).", "r²SCAN+rVV10 single point, 116 runs: from 9 s (24 atoms, 18 k-points) to 35 s (40 atoms, 12 k-points) on 16 vCPUs, summing to 27 min.", "r²SCAN+rVV10 single point, 28 runs (24 atoms): from 17 s (9 k-points) to 49 s (12 k-points) on 4 vCPUs (AMD EPYC), summing to 12 min.", "r²SCAN DFPT permittivity and Born charges with their ground state (8 atoms, 75 k-points, further k-points of its own for the field's response): 45 s on 4 vCPUs (AMD EPYC).", "phono3py and FourPhonon, phonon Boltzmann transport with three-phonon scattering and randomly sampled four-phonon processes, after a fit of force constants to given forces (8 atoms, 1,210 three-phonon q-points): 2.6 min on 16 vCPUs (AMD EPYC).", "Together these used 8.8 vCPU-hours."]}}